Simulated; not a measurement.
{"formula": "La2PtCuGe2", "space_group": "P-6m2", "property": "relaxed structure and formation energy", "method": {"name": "r²SCAN", "program": "dft", "known_error": "On alloys and other crystals with few anions or none in our tests, it missed measured formation enthalpies by 0.05 eV per atom and volumes by 1.5% on average. Its competing phases and elements may have used any of our builds. Put on one zero, their energies agreed within 0.13 meV per atom in nine of ten, but about one magnetic run in fifty ended in another state."}, "notes": ["A learned potential took the relaxation's first steps, and DFT finished it. No distortion of lower symmetry was looked for, except any that an order of spins or orbitals brings, so the crystal may be unstable against one.", "The values with spin–orbit coupling rest on a further run, with no atom moved. All the others leave it out.", "The hull is built from a list of measured and predicted phases of these elements, in the same method. Most of those were relaxed by a learned potential and then loosely by DFT, which in a few left the potential's cell as it was.", "In our tests the cohesive energies of 22 transition metals missed by 0.4 eV per atom on average, and a compound carries its elements' errors in proportion.", "The states at the Fermi level are averaged over about 0.1 eV.", "A label such as Ge1 counts that element's sites, in the structure's order.", "The formation energy is relative to double hcp La, fcc Pt, fcc Cu and diamond Ge.", "Our list of phases has no other structure of this formula, so none was compared."], "values": {"formation_energy_eV_per_atom": -0.957, "energy_above_hull_meV_per_atom": 18, "cohesive_energy_eV_per_atom": 5.16, "band_gap_eV": 0.0, "states_at_fermi_level_per_eV_per_atom": 0.47, "unenhanced_sommerfeld_coefficient_mJ_per_K2_per_mol_of_atoms": 1.11, "density_g_per_cm3": 8.31, "volume_Å3_per_atom": 22.7, "magnetic_order": "none", "formation_energy_with_spin_orbit_eV_per_atom": -0.951, "band_gap_with_spin_orbit_eV": 0.0, "states_at_fermi_level_with_spin_orbit_per_eV_per_atom": 0.49, "dimensions_of_bonding": 3, "is_polar": false, "nearest_neighbours_Å": {"Cu–Ge": 2.48, "Pt–Ge": 2.48, "La–Ge": 3.26}, "neighbours": {"La": "6 Ge (3 at 3.26 and 3 at 3.28 Å), 3 Pt at 3.26 Å and 3 Cu at 3.28 Å", "Pt": "3 Ge at 2.48 Å and 6 La at 3.26 Å", "Cu": "3 Ge at 2.48 Å and 6 La at 3.28 Å", "Ge1": "3 Cu at 2.48 Å and 6 La at 3.28 Å", "Ge2": "3 Pt at 2.48 Å and 6 La at 3.26 Å"}, "lowest_mixture_of_other_formulas": [{"formula": "LaCuGe", "space_group": "P6_3/mmc", "share_of_atoms": 0.5, "formation_energy_eV_per_atom": -0.743, "structure_is_by_analogy": true}, {"formula": "LaPtGe", "space_group": "I4_1md", "share_of_atoms": 0.5, "formation_energy_eV_per_atom": -1.206, "structure_is_from": "the Materials Project"}], "energy_above_that_mixture_meV_per_atom": 18}, "structure": {"cell": {"a": 4.3, "c": 8.505}, "sites": [["La", "2g", 0, 0, 0.2476], ["Pt", "1c", "1/3", "2/3", 0], ["Cu", "1f", "2/3", "1/3", 0.5], ["Ge", "1d", "1/3", "2/3", 0.5], ["Ge", "1e", "2/3", "1/3", 0]], "relaxed_in": "r²SCAN", "before_relaxation": {"source": "a calculated one from the Open Quantum Materials Database", "space_group": "P-6m2", "cell": {"a": 4.329, "c": 8.415}, "sites": [["La", "2g", 0, 0, 0.2487], ["Pt", "1c", "1/3", "2/3", 0], ["Cu", "1f", "2/3", "1/3", 0.5], ["Ge", "1d", "1/3", "2/3", 0.5], ["Ge", "1e", "2/3", "1/3", 0]]}}, "notes_on_the_results": {"notes": ["No lower state came from starting with parallel spins."]}, "run_times": {"relaxation_and_ground_state": ["The learned potential PET-MAD, first guess at the structure, which DFT may not use (6 atoms): 13 s on 4 vCPUs (AMD EPYC).", "r²SCAN single point, 5 runs (6 atoms): from 9 s (256 k-points, light settings) to 22 s (864 k-points) on 4 vCPUs (AMD EPYC), summing to 68 s.", "r²SCAN relaxation (6 atoms, 405 k-points, 5 steps): 22 s on 4 vCPUs (AMD EPYC).", "r²SCAN single point with band energies (6 atoms, 405 k-points, bands at 147 k-points): 24 s on 4 vCPUs (AMD EPYC).", "r²SCAN single point with density of states (6 atoms, 196 k-points, 1,568-point k-mesh for the density of states): 18 s on 4 vCPUs (AMD EPYC).", "r²SCAN+SOC single point with density of states (6 atoms, 196 k-points, 1,568-point k-mesh for the density of states): 18 s on 16 vCPUs (AMD EPYC).", "Together these used 14 vCPU-minutes."]}}